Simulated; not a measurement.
{"formula": "MnAlF5", "space_group": "C2/c", "property": "magnetocrystalline anisotropy and orbital moments", "method": {"name": "r²SCAN with spin–orbit coupling, in the projected form, by second variation", "program": "dft", "known_error": "On insulators with first-row d³ or high-spin d⁵ ions in our tests, it missed the measured anisotropy by up to 0.35 meV per magnetic atom. On eight of those in the DFT code, second variation missed by up to 0.13 meV, which was half of that crystal's measured value, and gave the wrong sign for one with a tiny anisotropy. r²SCAN has no unique form for spins that can tilt. On 60 random magnets with small cells, in the DFT code but with older PAW data and coarser k-meshes, the spin–orbit part in its multicollinear form, which we trust less, differed from the projected form's by a median of 21%, and had the other sign for 6. In the projected form, second variation came within 10% of self-consistent runs for 56 of the 58 of those that had both."}, "notes": ["The anisotropy is for 0 K, and includes the dipolar energy.", "An element's sites are numbered as they come in the structure.", "The remaining notes are on the crystal's structure and ground state.", "In our tests on five chlorides and bromides, the gap in r²SCAN with a U was up to 1.5 eV too narrow. We have tested no fluoride, whose gap may be several eV too narrow.", "r²SCAN+U can choose the wrong magnetic order, or give one to a crystal that really has none."], "caution": "Some of these results are doubtful; see the notes after them.", "structure": {"cell": {"a": 8.4, "b": 6.174, "c": 7.171, "beta": 115.35}, "sites": [["Mn", "4e", 0, 0.4671, 0.25], ["Al", "4a", 0, 0, 0], ["F", "4e", 0, 0.0544, 0.25], ["F", "8f", 0.015, 0.2905, 0.9776], ["F", "8f", 0.2327, 0.0234, 0.6198]], "relaxed_in": "r²SCAN+U (U = 1.7 eV on Mn)", "starting_structure": "a calculated one from the Open Quantum Materials Database"}, "values": {"anisotropy_constant_MJ_per_m3": 0.016, "anisotropy_energy_meV_per_magnetic_atom": 0.0084, "easy_axis": "[1 0 0.27]", "hard_axis": "[0.19 0 1]", "direction_is_clear_of_the_known_error": false}, "ground_state": {"method": "r²SCAN+U", "program": "dft", "energy_above_hull_meV_per_atom": 13, "magnetic_order": "antiferromagnetic"}, "notes_on_the_results": {"notes": ["In the calculated order, spins are opposed in all of the Mn–Mn pairs at 3.61 Å and in all at 4.98 Å. The real crystal's pattern can be another.", "Spin–orbit coupling is added to the collinear state by second variation. In r²SCAN the spin moments within atomic spheres are Mn ±4.19, F3 ±0.03 μB. This calculation leaves out the U, so its moments and gap differ from the ground state's. Without spin–orbit coupling, and on a rough k-mesh, the gap is about 4.2 eV.", "The easiest direction comes out as [1 0 0.27]. Spins along b cost 0.0084 meV per magnetic atom more, and along [0.19 0 1], the hardest, 0.0766. The barrier between the first two is K = 0.0160 MJ/m³. K is less than semilocal functionals usually miss by in an insulator, so which direction is easier isn't settled.", "In meV per magnetic atom, the energy along b less that along [1 0 0.27] is made of −0.0024 from spin–orbit coupling in second variation and +0.0108 from the dipolar fields between the atoms (without a sample's shape). Half the change in each element's spin–orbit energy is Mn +0.0134, Al +0.0000, F −0.0149. That splits what two elements cause together equally between them, and would add up to the first part if second order were exact.", "Orbital moments projected on orthogonalised (Löwdin) atomic orbitals are all under 0.002 μB.", "The elements' parts nearly cancel, so second variation may be far off a self-consistent result.", "The dipolar part is summed over the spin density of the run without spin–orbit coupling. It leaves out each atom's field on itself, taking an atom to be all the points that lie nearest to it. With touching spheres as the atoms, it would be −0.0086 meV per magnetic atom, in place of +0.0108.", "In its projected form, r²SCAN sees the spin density only along the direction that is being tested, so a tilt of the spins away from that direction has no exchange field.", "The finest k-mesh has 480 points, with a smearing of 0.05 eV. The directions are compared by their free energies at that smearing. The PAW data and the cutoff, of 627 eV, are the defaults of the DFT code."]}, "run_times": {"this_property": ["r²SCAN single point (14 atoms, 60 k-points, spin-polarised): 54 s on 4 vCPUs (Intel Xeon).", "NumPy and SciPy, dipolar sum over the spin density: 27 s on 4 vCPUs (Intel Xeon).", "r²SCAN single point with force-theorem magnetic anisotropy, continued from the converged state, 2 runs (14 atoms, 60 k-points, spin-polarised): 2.4 min and 7.6 min (480-point k-mesh for the non-self-consistent bands) on 4 vCPUs (Intel Xeon).", "Together these used 45 vCPU-minutes."]}}